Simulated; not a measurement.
{"reaction": "SnCl3(NSi2H6) → SnCl3 + NSi2H6", "what": "Loss of NSi2H6 from trichloro(disilylamido)tin as a radical, in the gas", "ligands": {"NSi2H6": "disilylamido"}, "about": "Each species is calculated as one uncharged molecule in vacuum, in its lowest form found, whatever its form in a real solid, liquid or vapour. Molecules are chosen to fill series, and some have never been made.", "series": ["Loss of NSi2H6 from MCl3(NSi2H6) as a radical, in the gas", "Loss of X from SnCl3X as a radical, in the gas"], "method": {"program": "The DFT code, in Gaussian basis sets, with all electrons and scalar relativity (X2C).", "structures": "Shapes, conformers and spins were searched with the learned potential OrbMol-v2. The lowest few of each spin were then relaxed in PBE0-D3(BJ), which also gave the harmonic vibrations. That used x2c-TZVPPall on C and H, and the energies' basis on other atoms.", "energies": "Single points on those structures, each with a search for lower electronic states, in x2c-TZVPPall (quadruple zeta from K on) with added diffuse functions, and with no counterpoise correction. Open shells are unrestricted, and so is a singlet where that lowers it. Each species has the spin that is lowest in ωB97M-V, which is the main method. ωB97M(2) is a double hybrid.", "CCSD(T)": "On restricted Hartree–Fock orbitals, in x2c-TZVPPall, plus MP2's change on going to x2c-QZVPPall with added diffuse functions. Hf to Hg instead have cc-pwCVTZ-PP and cc-pwCVQZ-PP, with core potentials. The valence is correlated, with any shells just under it, and the rest is frozen. It isn't extrapolated to a complete basis.", "thermal_terms": "An ideal gas at 1 bar, of rigid rotors with PBE0-D3(BJ)'s unscaled harmonic vibrations. The entropy of modes under about 100 cm⁻¹ is damped by Grimme's formula. Only one conformer counts, so entropies and free energies of floppy molecules are rough. All the methods share these terms, and the spin–orbit shift.", "charges_and_bond_orders": "Intrinsic charges and spin populations come from the DFT code's own form of intrinsic atomic orbitals, and bond orders are Wiberg–Mayer indices in similar orbitals.", "spin_orbit_coupling": "Its shift is that of self-consistent two-component PBE0, in a triple-zeta basis with spin–orbit core potentials on heavy atoms. A light degenerate radical has its first-order lowering instead, and a free F, Cl or Br atom has its hydride's shift plus that lowering (an atom's from the DFT code's built-in PBE atom)."}, "check_against_measurements": "This reaction counts as unchecked, as the check had too few cases like it. On 36 measured main-group bond enthalpies (nearly all to H, halogens or alkyls, and none of them to Ga or In), ωB97M-V is off by a mean of 10 kJ/mol (3.1%), and passes the marks that were set beforehand.", "check_of_the_search": "Of 139 random reactions that were searched again, with 2.5 times the effort and other random starts, 0 of 263 species and 2 of 32 saddles came out over 4 kJ/mol lower. The largest fall in a barrier was 41 kJ/mol (13%). The reaction enthalpies moved by a mean of 0.1 kJ/mol (0.04%). That leaves out 1 whose repeat hadn't ended.", "products_less_reactants": {"enthalpy_at_298_K_kJ_per_mol": {"ωB97M-V": 325.3, "PBE0-D3(BJ)": 309.8, "r²SCAN-D4": 292.6, "ωB97M(2)": 339.9, "CCSD(T)": 338.7}, "agreement": "The 5 values agree on its sign. They span 47 kJ/mol, or 15% of ωB97M-V's.", "its_parts_kJ_per_mol": {"ωB97M-V electronic energy": 335.3, "spin–orbit shift": -0.2, "PBE0-D3(BJ) zero-point energy": -11.2, "heating to 298 K": 1.4}, "PBE0-D3(BJ)_entropy_at_298_K_J_per_mol_K": 200, "ωB97M-V_Gibbs_energy_at_1_bar_kJ_per_mol": {"298 K": 266, "500 K": 224, "700 K": 184}, "D3(BJ)_dispersion's_part_of_PBE0's_value_kJ_per_mol": 20.0}, "the_broken_bond_in_PBE0-D3(BJ)": {"ligand": "NSi2H6", "distances_Å": {"Sn–N": 1.993}, "bond_order": 0.8, "relaxed_force_constant_N_per_m": 316, "ligand's_intrinsic_charge_e": -0.34, "ligand's_Bader_charge_e": -0.49, "electronic_energy_to_part_the_unrelaxed_fragments_kJ_per_mol": 332, "their_relaxation_afterwards_kJ_per_mol": {"the rest": -3, "the ligand": -11}}, "ceilings_on_the_rate": {"method": "A rough ceiling, as no path was searched: the equilibrium constant, times the rate at which the two products would rejoin if every collision of hard spheres 5 Å across did so, and at most kT/h. A barrier to rejoining, a change of spin or the need to line up makes the real rate lower, perhaps by powers of ten. It's the forward rate alone, in the high-pressure limit, so a small molecule at a reactor's pressure can be far slower, and a surface far faster. The rates aren't checked against measurements, and an error of 10 kJ/mol changes one 8-fold at 300 °C. The methods share their entropies, whose error can be tenfold too, and isn't in the spread.", "200 °C": {"log10_of_the_rate_per_s": {"ωB97M-V": -15.7, "PBE0-D3(BJ)": -14.0, "r²SCAN-D4": -12.1, "ωB97M(2)": -17.3, "CCSD(T)": -17.2}, "spread_across_methods_in_powers_of_ten": 5.2, "in_ωB97M-V": {"set_by": "the products' parting", "ΔH_kJ_per_mol": 324, "log10_of_the_prefactor_of_exp(−ΔH/RT)_per_s": 20.0}}, "300 °C": {"log10_of_the_rate_per_s": {"ωB97M-V": -9.5, "PBE0-D3(BJ)": -8.0, "r²SCAN-D4": -6.5, "ωB97M(2)": -10.8, "CCSD(T)": -10.7}, "spread_across_methods_in_powers_of_ten": 4.3, "in_ωB97M-V": {"set_by": "the products' parting", "ΔH_kJ_per_mol": 322, "log10_of_the_prefactor_of_exp(−ΔH/RT)_per_s": 19.9}}, "400 °C": {"log10_of_the_rate_per_s": {"ωB97M-V": -5.1, "PBE0-D3(BJ)": -3.9, "r²SCAN-D4": -2.6, "ωB97M(2)": -6.2, "CCSD(T)": -6.1}, "spread_across_methods_in_powers_of_ten": 3.7, "in_ωB97M-V": {"set_by": "the products' parting", "ΔH_kJ_per_mol": 321, "log10_of_the_prefactor_of_exp(−ΔH/RT)_per_s": 19.8}}}, "species": [{"species": "SnCl3(NSi2H6)", "name": "trichloro(disilylamido)tin", "formula": "H6Cl3NSi2Sn", "spin": "singlet", "starts_relaxed": {"by the learned potential": 16, "by DFT, until clearly higher": 2}, "in_PBE0-D3(BJ)": {"bonds_to_the_centre": [{"ligand": "Cl", "count": 3, "distances_Å": {"Sn–Cl": 2.299}, "bond_order": 0.84, "relaxed_force_constant_N_per_m": 240, "ligand's_intrinsic_charge_e": -0.34}, {"ligand": "NSi2H6", "count": 1, "distances_Å": {"Sn–N": 1.993}, "bond_order": 0.8, "relaxed_force_constant_N_per_m": 316, "ligand's_intrinsic_charge_e": -0.34}], "angles_degrees": {"Cl–Sn–Cl": [108, 109], "Cl–Sn–N": [108, 111]}, "centre's_charge_e": {"intrinsic": 1.37, "Bader": 2.11}, "dipole_moment_D": 1.63, "highest_filled_level_eV": -8.21, "orbital_gap_eV": 5.56, "zero_point_energy_kJ_per_mol": 158.2, "entropy_at_298_K_J_per_mol_K": 473, "strongest_harmonic_infrared_bands_[cm⁻¹,km/mol]": [[918, 346], [929, 668], [956, 136], [986, 138], [2227, 424]], "atoms_Å": "Sn 0.000 0.000 0.000; Cl -2.181 0.299 0.664; Cl 1.198 -0.686 1.838; Cl 0.848 1.998 -0.761; Si -0.432 -2.939 -1.196; N 0.135 -1.318 -1.489; Si 0.800 -0.886 -3.041; H -0.936 -2.971 0.202; H -1.528 -3.296 -2.130; H 0.668 -3.924 -1.351; H 2.215 -0.458 -2.926; H 0.020 0.201 -3.682; H 0.715 -2.119 -3.867"}}, {"species": "SnCl3", "name": "tin trichloride", "formula": "Cl3Sn", "spin": "doublet", "⟨S²⟩_in_ωB97M-V": 0.755, "starts_relaxed": {"by the learned potential": 16, "by DFT, until clearly higher": 3}, "in_PBE0-D3(BJ)": {"bonds_to_the_centre": [{"ligand": "Cl", "count": 3, "distances_Å": {"Sn–Cl": 2.331}, "bond_order": 0.89, "relaxed_force_constant_N_per_m": 207, "ligand's_intrinsic_charge_e": -0.33}], "angles_degrees": {"Cl–Sn–Cl": [108]}, "centre's_charge_e": {"intrinsic": 1.0, "Bader": 1.58}, "centre's_intrinsic_spin_population": 0.59, "dipole_moment_D": 1.97, "highest_filled_level_eV": -7.72, "orbital_gap_eV": 2.65, "zero_point_energy_kJ_per_mol": 8.3, "entropy_at_298_K_J_per_mol_K": 348, "strongest_harmonic_infrared_bands_[cm⁻¹,km/mol]": [[118, 6], [345, 10], [366, 146]], "atoms_Å": "Sn 0.000 0.000 0.000; Cl -1.473 1.237 1.317; Cl 0.089 1.012 -2.099; Cl 2.119 0.175 0.958"}}, {"species": "NSi2H6", "name": "disilylaminyl radical", "formula": "H6NSi2", "smiles": "[SiH3][N][SiH3]", "spin": "doublet", "⟨S²⟩_in_ωB97M-V": 0.754}], "run_times": ["search over shapes, conformers and spins, with the learned potential OrbMol-v2, 3 runs (4 to 13 atoms): 14 to 60 s each on 4 vCPUs (AMD EPYC).", "PBE0-D3(BJ) relaxations and vibrations, in the DFT code (13 atoms): 286 s on 8 vCPUs (AMD EPYC).", "single points in four functionals, with PBE0's charges and bond orders, in the DFT code (13 atoms): 107 s on 8 vCPUs (AMD EPYC).", "PBE0-D3(BJ) relaxations and vibrations, in the DFT code, 2 runs (4 to 9 atoms): 34 to 277 s each on 4 vCPUs (AMD EPYC).", "single points in four functionals, with PBE0's charges and bond orders, in the DFT code, 2 runs (4 to 9 atoms): 33 to 46 s each on 4 vCPUs (AMD EPYC).", "PBE0 single points without and with spin–orbit coupling, in the DFT code, 3 runs (4 to 13 atoms): 23 to 111 s each on 4 vCPUs (AMD EPYC).", "CCSD(T) in a triple-zeta basis, and MP2 in a quadruple-zeta one, in the DFT code (13 atoms): 211 s on 16 vCPUs (AMD EPYC).", "CCSD(T) in a triple-zeta basis, and MP2 in a quadruple-zeta one, in the DFT code, 2 runs (4 to 9 atoms): 49 to 57 s each on 8 vCPUs (AMD EPYC).", "PBE0-D3(BJ) single points of the two unrelaxed fragments, in the DFT code (4 atoms): 10 s on 4 vCPUs (AMD EPYC)."]}